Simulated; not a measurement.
{"formula": "ZrSe3", "space_group": "P2_1/m", "property": "the electronic and static permittivities, Born charges and optical vibrations at Γ", "method": {"name": "the dielectric response, starting from the crystal as relaxed in B3LYP", "program": "our DFT code", "as_run": ["Our DFT code calculated the response to a field and the vibrations at Γ by perturbation theory in B3LYP, for the relaxed crystal. The force constants come from a coarser k-mesh than usual, and are corrected by the change that r²SCAN shows between the two."], "in_general": "Perturbation theory gives the electronic permittivity and, except in most magnets, the Born charges. Where it can't take the ground state's functional, another stands in. Harmonic vibrations give the ions' part. Against measurements, r²SCAN's electronic permittivity was typically 5% off (HSE06's 2%), at worst 31% high or 66% low, and the top frequency 3%. Across 120 crystals, r²SCAN's static permittivity was typically 4% off below 20, and 21% above. Our DFT code gives the electrons' response and force constants. A repeat uses VASP. Our own scripts take slopes where runs give only forces or Berry phases, impose symmetry and sum rules, find the modes, and apply Gonze and Lee's formulas.", "caveats": ["Those differ slightly, which adds to the error of any difference between the runs, and can by itself fail a check."]}, "notes": ["Our DFT code calculated the response to a field and the vibrations at Γ by perturbation theory in B3LYP, for the relaxed crystal. The force constants come from a coarser k-mesh than usual, and are corrected by the change that r²SCAN shows between the two."], "caution": "Some of these results are doubtful; see the notes after them.", "structure": {"cell": {"a": 5.599, "b": 3.831, "c": 14.314, "beta": 93.24}, "sites": [["Zr", "2e", 0.235, 0.25, 0.396], ["Se", "2e", -0.0084, 0.25, 0.7192], ["Se", "2e", 0.5717, 0.25, 0.7192], ["Se", "2e", 0.745, 0.25, 0.4654]], "relaxed_in": "B3LYP", "starting_structure": "a measured one from the Crystallography Open Database"}, "values": {"electronic_permittivity": null, "static_permittivity": null, "refractive_index": null, "birefringence": null, "lowest_optical_vibration_at_Γ_in_cm⁻¹": null, "highest_vibration_at_Γ_without_the_longitudinal_shift_in_cm⁻¹": null, "highest_vibration_at_Γ_with_the_longitudinal_shift_in_cm⁻¹": null}, "notes_on_the_results": {"notes": ["This tool's values are printed only as calculated, and are too unsure to count as results. The response to a field didn't converge with the k-points of our usual mesh, and a run on a finer one gave no result.", "Electronic permittivity ε∞, with the ions held: 6.06 along b, and from 2.26 to 5.80 in the plane of a and c, with a mean of 4.71. Well below the gap and above the vibrations, the mean gives a refractive index of 2.170, and the birefringence is 0.961. Light that passes straight through the layers has indices of 2.409 and 2.462, which differ by 0.053.", "Born charges in e, as means over directions: Zr +3.14 (principal values +0.86, +2.80 and +5.75), Se1 −0.69 (principal values −1.63, −0.41 and −0.04), Se2 −0.69 (principal values −1.63, −0.42 and −0.04), Se3 −1.75 (principal values −2.50, −2.27 and −0.48).", "Static permittivity, with the ions free and the cell held: 11.3 along b, and from 2.31 to 7.74 in the plane of a and c, with a mean of 7.13. For a field straight across the layers it is 2.31. Of the 2.42 that the ions add to the mean, 1.76 comes from the vibration at 176 cm⁻¹ (kinetic energy 71% Zr and 29% Se), 0.37 from that at 117 cm⁻¹ (98% Se) and 0.28 from that at 202 cm⁻¹ (64% Zr and 36% Se). The polar vibrations' mean frequency, weighted by what each adds and taken over inverse squares, is 163 cm⁻¹.", "Optical vibrations at Γ, without the longitudinal shift, run from 41 to 308 cm⁻¹, and number 21. The lowest one's kinetic energy is 94% Se, and the highest one's 90% Se and 10% Zr. With the field that a long polar wave brings, the highest frequency in any direction is 309 cm⁻¹."], "on_the_method": {"caveats": ["This tool's values are printed only as calculated, and are too unsure to count as results.", "Its layers, chains or molecules are all but unbound in this functional, so its volume probably depends on where the relaxation stopped."]}}, "run_times": {"this_calculation": ["Our DFT code, B3LYP DFPT Γ-point phonons with their ground state (8 atoms, 18 k-points): 16 min on 16 vCPUs (Intel Xeon).", "Our DFT code, r²SCAN DFPT Γ-point phonons with their ground state, 2 runs (8 atoms): 12 s (18 k-points) and 35 s (80 k-points, cell with vacuum) on 16 vCPUs (AMD EPYC).", "Our DFT code, B3LYP single point (8 atoms, 24 k-points): 19 s on 16 vCPUs (AMD EPYC).", "Our DFT code, B3LYP DFPT permittivity and Born charges with their ground state (8 atoms, 24 k-points): 4.3 min on 32 vCPUs (AMD EPYC).", "Our DFT code, r²SCAN DFPT permittivity and Born charges with their ground state (8 atoms, 24 k-points): 59 s on 16 vCPUs (Intel Xeon).", "Our DFT code, r²SCAN DFPT permittivity and Born charges with their ground state (8 atoms, 80 k-points, 264-point k-mesh for the density and further k-points of its own for the field's response, cell with vacuum): 35 s on 16 vCPUs (AMD EPYC).", "Our DFT code, B3LYP DFPT permittivity and Born charges with their ground state, unfinished (8 atoms, 135 k-points): 10 h on 32 vCPUs (Intel Xeon).", "Together these used 327 vCPU-hours."]}}